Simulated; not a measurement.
{"formula": "HfFe4Au", "space_group": "F-43m", "property": "orbital make-up of the electronic states", "method": {"name": "r²SCAN, with Löwdin's projections of the states", "program": "our DFT code", "known_error": "In our tests on 61 crystals, our DFT code and VASP agreed within 0.05 eV on a centre and 1 point on a share nine times in ten, but another choice of orbitals often changes a share by 10 to 60% of itself, and typically moves a centre by 0.1 eV, or by 0.3 for an early metal's d and 0.7 for a metal's p."}, "notes": ["Our DFT code projects the states on free atoms' orbitals, made orthogonal by Löwdin's method, and our own script averages over energy, so counts and shares are approximate.", "A shell's centre is the mean energy of the middle 80% of its filled states, over all its element's atoms, and its marks are the means around their 10% and 90% points. Its count includes its share of the bonds, so a formally empty shell has one too.", "Energies are from the Fermi level, and states are counted down to −12 eV, or −17 for Hf 5d. A shell may have gaps between its marks, so its centre is a mean and needn't be a level. Weight in a distant band can pull a mark far out, and the centre too.", "Densities of states are of both spins, and are converged to about 5%, except beside narrow peaks and in dips. Those at the Fermi level are averaged over about 0.1 eV, so beside a steep edge they take in its tail.", "The rest of the states lies in shells that aren't named, such as most elements' outer s, or in no orbital, as between the atoms. Most metals' empty p shells aren't projected on, so their neighbours' counts and shares take in part of that weight.", "These states are calculated without spin–orbit coupling, which would split Au 5d and Hf 5d.", "The remaining notes are on the crystal's structure and ground state.", "r²SCAN puts the magnetic metals Cr, Fe and Co too low in energy beside many of their compounds, so one that has been made can seem unstable, most of all where that element is among its competing phases.", "r²SCAN can give a metal moments that are too large, or that the real one lacks, and can choose the wrong order."], "structure": {"cell": {"a": 6.943}, "sites": [["Hf", "4a", 0, 0, 0], ["Fe", "16e", 0.626, 0.626, 0.626], ["Au", "4c", 0.25, 0.25, 0.25]], "relaxed_in": "r²SCAN", "starting_structure": "a calculated one from the Alexandria database"}, "values": {"filled_shells": {"Hf 5d": {"electrons_per_atom": 3.3, "centre_eV": -2.63, "lower_mark_eV": -5.9, "upper_mark_eV": -0.6}, "Fe 3d": {"electrons_per_atom": 6.8, "centre_eV": -2.49, "lower_mark_eV": -4.6, "upper_mark_eV": -0.9}, "Au 5d": {"electrons_per_atom": 9.5, "centre_eV": -5.3, "lower_mark_eV": -6.0, "upper_mark_eV": -2.9}}, "states_at_the_fermi_level_per_eV_per_atom": 0.37, "mean_states_per_eV_per_atom_in_ranges_from_the_fermi_level": {"−1.5 to 0 eV": 1.01, "−0.3 to 0 eV": 0.64, "0 to 0.3 eV": 0.39, "0 to 1.5 eV": 0.66}, "shares_at_the_fermi_level_percent": {"Fe 3d": 51, "Hf 5d": 21, "Au 5d": 3, "the rest": 25}, "states_at_the_fermi_level_per_eV_per_atom_of_its_element": {"Hf 5d": 0.47, "Fe 3d": 0.29, "Au 5d": 0.063}}, "ground_state": {"method": "r²SCAN", "program": "our DFT code", "energy_above_hull_meV_per_atom": 65, "magnetic_order": "ferrimagnetic"}, "notes_on_the_results": {"notes": ["Within 1.5 eV of the Fermi level the density of states, per eV and atom and averaged over about 0.1 eV, is highest (1.85) at the lower end of that range. Within 1.5 eV of the Fermi level it is lowest (0.26) at +0.75 eV."]}, "run_times": {"this_property": ["Our DFT code, r²SCAN single point with density of states (6 atoms, 9×9×9 k-mesh, 16×16×16 k-mesh for the density of states, spin-polarised): 2.7 min on 4 vCPUs (Intel Xeon)."]}}